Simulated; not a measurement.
{"formula": "C8H5BF3IO4", "space_group": "P-1", "property": "effective masses", "method": {"name": "r²SCAN+rVV10 without spin–orbit coupling or phonons, as the bare bands' conductivity masses, averaged over each edge's carriers at 300 K", "program": "The DFT code and BoltzTraP2 26.3.1"}, "notes": ["A carrier's mass is the harmonic mean over directions.", "The distance to the next band is the least at one k-point, among the states within 0.1 eV of the edge.", "A density-of-states mass gives the effective density of states at 300 K, and can lie under the conductivity mass where a band isn't parabolic.", "Values are capped at 50 mₑ. A heavier mass is only rough, and the interpolation's noise can make it far too light.", "Coordinates of k are in the reciprocal axes of the conventional cell.", "The remaining notes are on the crystal's structure and ground state.", "In a crystal of molecules, the gap in r²SCAN+rVV10 was typically 35 to 45% narrower than by G₀W₀ in our tests."], "caution": "The crystal's structure or ground state is in some doubt; see the notes after the results.", "values": {"electron_mass_mₑ": 18, "electron_masses_by_direction_mₑ": {"at 5° from the normal to the bc plane": 9.2, "at 3° from the normal to the ab plane": 26, "at 3° from b": "over 50"}, "electron_density_of_states_mass_mₑ": 12, "effective_density_of_conduction_states_at_300_K_per_cm3": 1.1e+21, "conduction_bottom_at": "zone-boundary point k = (0, 0.5, 0.5)", "distance_to_the_next_conduction_band_eV": 0.29, "hole_mass_mₑ": 4.3, "hole_masses_by_direction_mₑ": {"at 8° from [1−10]": 2.2, "at 9° from [110]": 4.0, "normal to the ab plane": "over 50"}, "hole_density_of_states_mass_mₑ": 4.2, "effective_density_of_valence_states_at_300_K_per_cm3": 2.1e+20, "valence_top_at": "zone-boundary point k = (0, 0, 0.5)", "distance_to_the_next_valence_band_eV": 0.12}, "structure": {"cell": {"a": 5.37, "b": 7.142, "c": 13.536, "alpha": 89.67, "beta": 88.5, "gamma": 107.39}, "sites": [["C", "2i", 0.0363, 0.2093, 0.1951], ["C", "2i", 0.0426, 0.804, 0.7064], ["C", "2i", 0.1059, 0.3015, 0.3688], ["C", "2i", 0.1874, 0.7907, 0.0772], ["C", "2i", 0.2643, 0.829, 0.1866], ["C", "2i", 0.284, 0.336, 0.1714], ["C", "2i", 0.351, 0.4296, 0.3417], ["C", "2i", 0.4406, 0.4459, 0.2439], ["H", "2i", 0.0182, 0.3069, 0.619], ["H", "2i", 0.0854, 0.8758, 0.861], ["H", "2i", 0.3537, 0.3471, 0.0952], ["H", "2i", 0.367, 0.4569, 0.7761], ["H", "2i", 0.4738, 0.5126, 0.3985], ["B", "2i", 0.0134, 0.7403, 0.5245], ["O", "2i", 0.1111, 0.3487, 0.5561], ["O", "2i", 0.0984, 0.7716, 0.2527], ["O", "2i", 0.2524, 0.8798, 0.5169], ["O", "2i", 0.4942, 0.0748, 0.8064], ["I", "2i", 0.4019, 0.9929, 0.6493], ["F", "2i", 0.0638, 0.3112, 0.9302], ["F", "2i", 0.2282, 0.9618, 0.0282], ["F", "2i", 0.3311, 0.691, 0.0313]], "relaxed_in": "r²SCAN+rVV10", "starting_structure": "a measured one from the Crystallography Open Database"}, "ground_state": {"method": "r²SCAN+rVV10", "program": "dft", "energy_above_hull_meV_per_atom": 388, "magnetic_order": "none"}, "notes_on_the_results": {"notes": ["The conduction band comes within 0.02 eV of its bottom at the zone-boundary point k = (0, 0, 0.5) too.", "Electrons, whose edge lies at the zone-boundary point k = (0, 0.5, 0.5): 9.24 mₑ at 5° from the normal to the bc plane, 25.9 at 3° from the normal to the ab plane and 52 at 3° from b, with a harmonic mean of 18.0. Their band comes within 0.02 eV of that edge at the zone-boundary point k = (0, 0, 0.5), where the gap counts as direct. Their density-of-states mass, with all bands and valleys, is 12.4 mₑ. At the edge's own wavevector, the next band lies 0.37 eV higher. Among the states within 0.1 eV of the edge, that vertical distance falls to about 0.29 eV.", "Holes, whose edge lies at the zone-boundary point k = (0, 0, 0.5): 2.21 mₑ at 8° from [1−10], 3.98 at 9° from [110] and 2400 normal to the ab plane, with a harmonic mean of 4.26. Their density-of-states mass, with all bands and valleys, is 4.19 mₑ. At the edge's own wavevector, the next band lies 0.19 eV lower. Among the states within 0.1 eV of the edge, that vertical distance falls to about 0.12 eV.", "The remaining notes are on the crystal's structure and ground state.", "The crystal's relaxation moved far from the starting structure.", "Its volume ends 8% smaller and its cell's b ends 10% shorter than in the measured structure from which it began. The calculation leaves out thermal and zero-point expansion."], "on_the_method": {"known_error": "We have no test on crystals of molecules or on bands as narrow as its electrons' and holes', whose masses depend strongly on the functional, and whose real carriers often hop as small polarons."}}, "run_times": {"this_property": ["r²SCAN+rVV10 single point with band energies, 5 runs (44 atoms, 24 k-points): from 10 s (bands at 1 k-point) to 58 s (bands at 293 k-points) on 16 vCPUs, summing to 3.0 min.", "BoltzTraP2, band interpolation and Boltzmann transport (44 atoms, 4 bands, 323 irreducible k-points): 2 s on 4 vCPUs (AMD EPYC).", "Together these used 48 vCPU-minutes."]}}